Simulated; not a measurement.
{"formula": "Cs3Sb2I9", "space_group": "P-3m1", "property": "the gap in a hybrid made for molecules, with unscreened exchange at long range", "method": {"name": "a long-range corrected hybrid, starting from the crystal as relaxed in r²SCAN+rVV10", "program": "dft", "settings": {"hybrid": "LC-wPBE"}, "run_in": "LC-ωPBE", "as_run": ["The DFT code calculated the crystal as relaxed in r²SCAN+rVV10, with no atom moved, in LC-ωPBE, which has no exact exchange at short range and 100% at long range, on PBE."], "in_general": "CAM-B3LYP (Yanai et al., 2004) and LC-ωPBE (Vydrov and Scuseria, 2006) lack a crystal's screening. Spin–orbit coupling and zero-point motion are left out. Allowing for those, in our tests CAM-B3LYP's gaps were 1 to 3 eV too wide in semiconductors and main-group oxides, and LC-ωPBE's 4 to 5, reaching 5 and 7 with partly filled d shells. CAM-B3LYP was within about 1 eV in alkali halides and alkaline-earth fluorides. The DFT code gives the levels and the moments. Our own scripts find the band edges, taking levels between the k-mesh's points from a like hybrid of shorter range.", "caveats": ["Spin–orbit coupling, which is left out, may narrow this gap. In our tests on 207 iodides, pooled over methods from PBE and r²SCAN to hybrids and G₀W₀, it took 0.2 eV off the gap in the median, and up to 0.5."]}, "notes": ["The DFT code calculated the crystal as relaxed in r²SCAN+rVV10, with no atom moved, in LC-ωPBE, which has no exact exchange at short range and 100% at long range, on PBE."], "structure": {"cell": {"a": 8.39, "c": 10.364}, "sites": [["Cs", "1a", 0, 0, 0], ["Cs", "2d", "1/3", "2/3", 0.3294], ["Sb", "2d", "1/3", "2/3", 0.8105], ["I", "3e", 0.5, 0, 0], ["I", "6i", 0.1656, 0.8344, 0.6614]], "relaxed_in": "r²SCAN+rVV10", "starting_structure": "a measured one from the Crystallography Open Database"}, "values": {"band_gap_by_LC-ωPBE_in_eV": 5.57}, "notes_on_the_results": {"notes": ["Band gap (LC-ωPBE): 5.57 eV, indirect, from a point near k = (0.13, 0.07, 0) to Γ. At their nearest, the two edges' k-points lie 0.15 Å⁻¹ apart. The least direct gap is 5.59 eV, at Γ. Spin–orbit coupling, which is left out, may narrow this gap. In our tests on 207 iodides, pooled over methods from PBE and r²SCAN to hybrids and G₀W₀, it took 0.2 eV off the gap in the median, and up to 0.5. r²SCAN+rVV10's own gap is 1.53 eV, and its least direct gap is 1.57 eV. Here k is in the reciprocal axes of the conventional cell."]}, "run_times": {"this_calculation": ["LC-ωPBE single point (14 atoms, 18 k-points): 3.0 min on 16 vCPUs (Intel Xeon).", "The DFT code, double-range-separated hybrid single point with band energies (14 atoms, 18 k-points, bands at 3 k-points): 6.5 min on 16 vCPUs (Intel Xeon).", "Together these used 2.5 vCPU-hours."]}}